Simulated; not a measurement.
{"formula": "CoMnBr4", "space_group": "C2/m", "property": "Bader charges", "method": {"name": "r²SCAN+U+rVV10 (U = 2.3 eV on Co and 1.7 eV on Mn), with Bader's analysis of the density", "program": "our DFT code", "known_error": "In our tests on over 100 crystals, our DFT code's and VASP's mean charges of an element differed by 0.01 e in the median, and by about 0.3 e at most, in perchlorates, where our DFT code's match a calculation with all the electrons."}, "notes": ["A Bader charge is not an oxidation state: in a salt it's usually smaller, and in an alloy it also counts how the atoms share the space.", "Our own script averages the atoms' charges, and gives any maximum of the density on a bond between two like atoms of a non-metal or metalloid to those atoms.", "The remaining notes are on the crystal's structure and ground state.", "In our tests on five chlorides and bromides, the gap in r²SCAN with a U was up to 1.5 eV too narrow.", "r²SCAN+U+rVV10 can choose the wrong magnetic order, or give one to a crystal that really has none."], "values": {"mean_charges_e": {"Co": 1.14, "Mn": 1.35, "Br": -0.62}, "mean_basin_volumes_Å3": {"Co": 11.6, "Mn": 12.0, "Br": 32.8}}, "structure": {"cell": {"a": 14.022, "b": 3.802, "c": 6.592, "beta": 118.09}, "sites": [["Co", "2a", 0, 0, 0], ["Mn", "2d", 0, 0.5, 0.5], ["Br", "4i", 0.1206, 0, 0.4462], ["Br", "4i", 0.3817, 0, 0.0405]], "relaxed_in": "r²SCAN+U+rVV10 (U = 2.3 eV on Co and 1.7 eV on Mn)", "starting_structure": "a calculated one from the Alexandria database"}, "ground_state": {"method": "r²SCAN+U+rVV10", "program": "our DFT code", "energy_above_hull_meV_per_atom": 5, "magnetic_order": "antiferromagnetic"}, "run_times": {"this_property": ["Our DFT code, r²SCAN+U+rVV10 single point with Bader charges (12 atoms, 144 k-points, spin-polarised): 28 s on 16 vCPUs (Intel Xeon)."]}}